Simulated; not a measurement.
{"formula": "La2Cu5Zn12", "space_group": "R-3m", "property": "plasma frequency and Fermi velocity", "method": {"name": "r²SCAN", "program": "The DFT code and BoltzTraP2 26.3.1", "known_error": "In our tests on 28 metals, its plasma frequencies missed the measured ones by 13% in the median and were mostly too high, most of all in the magnets Fe and FeSn, at 1.7 and 2.6 times the measured."}, "notes": ["BoltzTraP2 interpolated the bands from 1572 irreducible k-points. The sums over the Fermi surface are at 300 K, without spin–orbit coupling. The plasma frequency is Drude's, unscreened. All electrons are taken to have one mean free path λ, which isn't calculated. Correlations that make electrons heavier are left out."], "values": {"plasma_frequency_eV": 4.12, "rms_fermi_velocity_1e5_m_per_s": 5.05, "resistivity_times_mean_free_path_1e-16_ohm_m2": 16.0, "lowest_plasma_frequency_eV": 3.82, "highest_plasma_frequency_eV": 4.65, "resistivity_times_mean_free_path_along_best_axis_1e-16_ohm_m2": 13.0, "resistivity_times_mean_free_path_along_worst_axis_1e-16_ohm_m2": 18.0}, "structure": {"cell": {"a": 8.896, "c": 12.956}, "sites": [["La", "6c", 0, 0, 0.3401], ["Cu", "6c", 0, 0, 0.1001], ["Cu", "9d", 0.5, 0, 0.5], ["Zn", "18f", 0.2839, 0, 0], ["Zn", "18h", 0.1624, 0.8376, 0.1791]], "relaxed_in": "r²SCAN", "starting_structure": "a calculated one from the Alexandria database"}, "ground_state": {"method": "r²SCAN", "program": "dft", "energy_above_hull_meV_per_atom": 20, "magnetic_order": "none"}, "notes_on_the_results": {"notes": ["The plasma frequency is 3.82 eV in the ab plane and 4.65 along c, with a root mean square of 4.12. On their own k-mesh, these sums have 0.40 states per eV and atom at the Fermi level.", "The resistivity times λ is 18.0 × 10⁻¹⁶ Ω m² in the ab plane and 13.0 along c, with a harmonic mean of 16.0."]}, "run_times": {"this_property": ["r²SCAN single point with band energies, 10 runs (19 atoms, 175 k-points): from 12 s (bands at 44 k-points) to 1.9 min (bands at 786 k-points) on 16 vCPUs, summing to 8.3 min.", "BoltzTraP2, band interpolation and Boltzmann transport, 5 runs (19 atoms, 7 bands): from 3 s (44 irreducible k-points) to 18 s (1,572 irreducible k-points) on 4 vCPUs (AMD EPYC), summing to 35 s.", "Together these used 2.2 vCPU-hours."]}}